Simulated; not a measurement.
{"formula": "IrAl", "space_group": "Pm-3m", "property": "relaxed structure and ground state", "method": {"name": "r²SCAN+rVV10", "program": "dft", "spin_orbit_shift_from": {"band gap": "r²SCAN+rVV10+SOC", "formation energy": "r²SCAN+rVV10+SOC"}, "in_general": "The crystal is relaxed with density functional theory in a plane-wave PAW code, using r²SCAN+rVV10, with spin. That is r²SCAN, a meta-GGA functional, with the nonlocal rVV10 term for dispersion forces. DFT starts from a learned potential's guess (PET-MAD or PET-OMat) where that lies near the starting structure, and from the starting structure too where the guess goes far. A few collinear magnetic orders are tried wherever a moment survives, and the relaxation keeps the starting symmetry unless such an order lowers it. All this is at 0 K, for perfectly ordered crystals, without zero-point energy, spin–orbit coupling or a Hubbard U."}, "values": {"volume_Å3_per_atom": 13.32, "density_g_per_cm3": 13.67, "formation_energy_eV_per_atom": -1.016, "cohesive_energy_eV_per_atom": 6.69, "band_gap_eV": 0.0, "formation_energy_with_spin_orbit_eV_per_atom": -0.988, "band_gap_with_spin_orbit_eV": 0.0, "magnetic_order": "none"}, "structure": {"cell": {"a": 2.986}, "sites": [["Ir", "1a", 0, 0, 0], ["Al", "1b", 0.5, 0.5, 0.5]], "relaxed_in": "r²SCAN+rVV10", "starting_structure": "a calculated one from the Open Quantum Materials Database", "before_relaxation": {"space_group": "Pm-3m", "cell": {"a": 2.998}, "sites": [["Ir", "1a", 0, 0, 0], ["Al", "1b", 0.5, 0.5, 0.5]]}}, "notes_on_the_results": {"notes": ["Relaxed IrAl: space group Pm-3m, 2 atoms in the primitive cell, 13.32 Å³ per atom, 13.67 g/cm³", "Neighbours: Ir has 8 Al at 2.59 Å and 6 Ir at 2.99 Å. Al has 8 Ir at 2.59 Å and 6 Al at 2.99 Å.", "Formation energy: −1.016 eV per atom, from fcc Ir (space group Fm-3m) and fcc Al (space group Fm-3m).", "Cohesive energy: 6.69 eV per atom, from free atoms. The elements' own are Ir 7.60, Al 3.74. The calculated values leave out spin–orbit coupling, which lowers the cohesive energy of this crystal by 0.40 eV per atom, to 6.29. That estimate combines the change in its formation energy with those in the elements' own cohesive energies.", "Magnetism: no moments. No lower state came from starting with parallel spins.", "Band gap (r²SCAN+rVV10): none, so it is a metal. Its electrons could fill whole bands, but these overlap the next by at least 1.96 eV. The density of states at the Fermi level, averaged over about 0.1 eV, is 0.18 per eV per atom.", "In r²SCAN+rVV10 it is a metal with spin–orbit coupling and without it. The coupling hardly changes the density of states at the Fermi level.", "In r²SCAN+rVV10 the coupling raises the formation energy by 0.028 eV per atom, to −0.988."]}, "run_times": {"this_calculation": ["The learned potential PET-MAD, first guess at the structure, which DFT may not use (2 atoms): 12 s on 4 vCPUs (AMD EPYC).", "r²SCAN+rVV10 single point, 4 runs (2 atoms): from 4 s (2,048 k-points, light settings) to 13 s (2,048 k-points, spin-polarised, light settings) on 4 vCPUs (Intel Xeon), summing to 39 s.", "r²SCAN+rVV10 relaxation, 2 runs (2 atoms, 5 steps): 7 s (3,456 k-points) and 26 s (8,788 k-points) on 4 vCPUs (Intel Xeon).", "r²SCAN+rVV10 single point with band energies (2 atoms, 1,458 k-points, bands at 288 k-points): 10 s on 4 vCPUs (Intel Xeon).", "r²SCAN+rVV10 single point with density of states (2 atoms, 5,324 k-points): 11 s on 4 vCPUs (Intel Xeon).", "r²SCAN+rVV10+SOC single point with density of states (2 atoms, 5,324 k-points): 24 s on 4 vCPUs (Intel Xeon).", "Together these used 8.6 vCPU-minutes."]}}